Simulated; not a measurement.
{"formula": "Tm5Ir2", "space_group": "C2/c", "property": "Bader charges", "method": {"name": "r²SCAN, with Bader's analysis of the density", "program": "our DFT code", "known_error": "In our tests on ten compounds of lanthanides with 4f in the core, our DFT code's charge on the lanthanide was 0.03 to 0.08 e higher than VASP's, and no other element's differed by more."}, "notes": ["Sites are numbered by element in the order of the structure's list, and are given only where an element's atoms differ by 0.05 e or more.", "A Bader charge is not an oxidation state: in a salt it's usually smaller, and in an alloy it also counts how the atoms share the space.", "Our own script averages the atoms' charges, and gives any maximum of the density on a bond between two like atoms of a non-metal or metalloid to those atoms.", "Electrons between the atoms, as in an electride, count as an atom's unless the density has a maximum there.", "The values leave out spin–orbit coupling.", "The remaining notes are on the crystal's structure and ground state.", "Tm is calculated as trivalent, with its 4f electrons held in the core, so their moment and levels are left out. Its PAW file is pslibrary's, regenerated with an added f projector that was set by agreement with VASP.", "The ground state's values with spin–orbit coupling are our DFT code's without it, plus the changes that VASP finds in r²SCAN, since our DFT code can't add it with our PAW files that hold 4f electrons in the core."], "values": {"mean_charges_e": {"Tm": 1.18, "Ir": -2.96}, "charges_of_unlike_sites_e": {"Tm1": 1.34, "Tm2": 1.23, "Tm3": 1.06}, "mean_basin_volumes_Å3": {"Tm": 20.0, "Ir": 36.3}}, "structure": {"cell": {"a": 15.308, "b": 6.412, "c": 7.083, "beta": 96.87}, "sites": [["Tm", "4e", 0, 0.0698, 0.25], ["Tm", "8f", 0.0913, 0.3793, 0.918], ["Tm", "8f", 0.2205, 0.0648, 0.3191], ["Ir", "8f", 0.109, 0.2191, 0.572]], "relaxed_in": "r²SCAN", "starting_structure": "a calculated one from the Materials Project"}, "ground_state": {"method": "r²SCAN", "program": "our DFT code", "energy_above_hull_meV_per_atom": 0, "magnetic_order_without_4f_moments": "none"}, "run_times": {"this_property": ["Our DFT code, r²SCAN single point with Bader charges (14 atoms, 288 k-points): 28 s on 16 vCPUs (AMD EPYC)."]}}